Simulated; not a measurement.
{"material": "amorphous Si₀.₈Tm₀.₂O₁.₉ on In₂AsP", "family": "amorphous insulators on silicon, germanium and other cubic channels", "design": {"channel": "In2AsP", "host": "Si", "guest": "Tm", "share": 0.2, "nitrogen": 0}, "what": "band alignment of amorphous Si₀.₈Tm₀.₂O₁.₉ and In₂AsP(001), as the mean of 10 stacks", "method": "A stack is periodic, with two abrupt interfaces on In₂AsP(001), and has no native oxide, interlayer, hydrogen or fixed charge. Both of the channel's faces end in In. The insulator has just enough extra anions to take the electrons of the faces' cut bonds. The channel is an unstrained, ordered cell of eight atoms, and not a random alloy. The insulator was melted and quenched between the faces by the learned potential PET-MAD, with every mass set to 25 u, under restraints that keep the channel whole, its back bonds free of anions, the anions apart and the film unpolarised. Then r²SCAN relaxed it for up to about eight steps at one k-point, with the channel's inner planes held, and lined up the two sides by the potentials at their atoms. The insulator's edges are medians over 6 cells of the glass alone, which PET-MAD quenched and r²SCAN relaxed. They are from PBE0 with 1/ε∞ of exact exchange, in one snapshot of PET-MAD's zero-point and 300 K vibrations. The channel's edges are HSE06's at r²SCAN's lattice, with the valence edge raised as spin–orbit coupling raises r²SCAN's. The code is our DFT code, but for the channel's lattice and spin–orbit shift and the glass's ε∞, which are VASP's. The optical permittivity is from r²SCAN in VASP.", "check_against_measurements": {"summary": "This method failed its check, against internal photoemission from one group on 12 channels and photoemission from seven groups on silicon. Between channels, a change in the insulator's conduction edge over the channel's valence edge was 0.68 eV off (root mean square), where 0.5 was allowed and predicting no change gives 0.70. A change of insulator was 0.69 eV off for electrons, against 0.64, and 0.87 for holes, against 0.92. Without silica, both were about twice as far off as predicting no change. Against internal photoemission, the conduction edges of insulators other than silica lay 0.5 eV too low on silicon, on average, and 0.5 eV too high on germanium. Barriers for holes were 0.7 eV too high on average, and Al₂O₃'s and HfO₂'s on silicon 0.9 to 2.3 eV too high. Nine of the alloy channels weren't compared, SiGe among them. The channel's gap, which the barrier for electrons subtracts, is unchecked, as are the density, the permittivity and the bonds.", "properties": {}}, "known_limit": "Where our DFT code holds a lanthanide's 4f shell in the core, it uses pslibrary's PAW files with an added f projector. That projector was set by agreement with VASP, so a repeat in VASP isn't wholly independent.", "caveats": ["The potential feels no long-range field, and it sets where the ions near the interface end up, and so the interface's dipole. Melting eight pairs again in r²SCAN moved their mean barriers by up to 0.7 eV, and the standard errors leave that out.", "A stack has a gap if r²SCAN gives it over 0.3 eV at its one k-point. The others are averaged in, and the mean is unsound if they are the majority.", "The learned potential treated Tm as Lu. DFT has Tm with its 4f shell in the core, so the edges leave out any 4f levels.", "By our own rule, a cell is partly crystallised if its cations' strongest Bragg peak is over half a perfect crystal's. Glassy ones have 0.15 to 0.4 of it, and some lie between.", "The hybrid's gaps of these glasses can miss those of real films by about 2 eV either way. Silica's is 9.9 eV against a measured 8.9 (Afanas'ev and Stesmans, 2000)."], "percent_of_stacks_with_a_gap": 100.0, "channel_gap_ev": 0.743, "values": {"electron_barrier_ev": 4.36, "hole_barrier_ev": 3.303, "insulator_gap_ev": 8.407, "density_g_cm3": 3.368, "optical_permittivity": 2.357}, "standard_errors_of_sampling": {"electron_barrier_ev": 0.14, "hole_barrier_ev": 0.183, "insulator_gap_ev": 0.122, "density_g_cm3": 0.069, "optical_permittivity": 0.03}, "standard_deviation_between_stacks_ev": 0.382, "with_the_glass_edges_from": {"r2scan": {"electron_barrier_ev": 3.334, "hole_barrier_ev": 1.047}, "hse06": {"electron_barrier_ev": 3.61, "hole_barrier_ev": 1.862}, "dielectric_dependent_pbe0_at_rest": {"electron_barrier_ev": 4.519, "hole_barrier_ev": 3.463}}, "partly_crystallised_but_counted_with_the_rest": {"stacks": "0 of 10", "cells_of_the_glass": "0 of 6"}, "definitions": "The barrier for holes is the channel's valence edge less the insulator's, and that for electrons is the insulator's conduction edge less the channel's. By our own rule, the glass's valence edge passes over one filled level for every 20 anions, which in oxides usually puts it 0.2 to 0.7 eV under the highest, and with nitrogen can put it further. Its conduction edge passes over up to as many empty levels that are spread over fewer than ten atoms.", "run_times": ["r²SCAN and HSE06 on the channel's crystal in our DFT code (8 atoms): 118 s on 16 vCPUs (AMD EPYC).", "melt, quench and vibrations of the glass with PET-MAD, 6 runs (116 atoms): 1,670 to 2,416 s each on 4 vCPUs (AMD EPYC, Intel Xeon).", "r²SCAN relaxation of the glass in our DFT code, 6 runs (116 atoms): 146 to 759 s each on 16 vCPUs (AMD EPYC, Intel Xeon).", "levels of the glass in our DFT code, once with HSE06 and twice with dielectric-dependent PBE0, 6 runs (116 atoms): 254 to 1,258 s each on 16 vCPUs (AMD EPYC, Intel Xeon).", "melt and quench of the insulator on the channel with PET-MAD, 10 runs (274 atoms): 614 to 1,724 s each on 16 vCPUs (AMD EPYC, Intel Xeon).", "r²SCAN relaxation of the stack in our DFT code, 10 runs (274 atoms): 317 to 895 s each on 16 vCPUs (AMD EPYC, Intel Xeon)."]}